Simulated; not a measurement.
{"formula": "LaAuAl3", "space_group": "I4mm", "property": "surface energy and work function", "of": {"face": "(1 0 1)", "terminations": ["half a plane of La, with Al at 0.97 Å beneath it as cut", "half a plane of La, with Al at 1.06 Å beneath it as cut"]}, "method": {"name": "r²SCAN on a slab", "program": "dft", "known_error": "In our r²SCAN tests, work functions were 0.2 eV too low on average and up to 0.7 (37 faces of 16 crystals), and five elements' mean surface energies within 21% of measurement; compounds' are untested."}, "notes": ["The surface stress is rough: in our test on one face of a metal, it went from 0.8 to 1.9 N/m with the mesh and the thickness.", "The cut leaves half of one plane on each side, and a face that ends in a whole plane can have very different values.", "The cut breaks 23.3 La–Al (3.24 to 3.60 Å), 11.7 Al–Al (2.72 to 3.09 Å), 7.8 La–Au (3.44 Å) and 3.9 Au–Al (2.56 Å) bonds per nm², for the two new faces together.", "The slab's two sides differ, so its energy and stress are their means, and any pair of numbers is in the order of the terminations.", "The slab is bare and stoichiometric. A learned potential (PET-OMat) chose its cut and starting positions, from which r²SCAN relaxed it, with its middle held. A reconstruction may have been missed, and no other thickness was tried.", "The values leave out spin–orbit coupling."], "values": {"mean_surface_energy_J_per_m2": 1.44, "work_function_eV": [3.04, 2.94], "mean_tensile_surface_stress_averaged_over_directions_N_per_m": 1.1, "outer_atoms_move_out_from_slab_middle_A": [{"La": -0.21}, {"La": -0.3}]}, "structure": {"cell": {"a": 4.367, "c": 10.931}, "sites": [["La", "2a", 0, 0, 0], ["Au", "2a", 0, 0, 0.3607], ["Al", "2a", 0, 0, 0.5903], ["Al", "4b", 0, 0.5, 0.2386]], "relaxed_in": "r²SCAN", "starting_structure": "a calculated one from the Materials Project", "slab": {"atoms": 40, "thickness_A": 16.2, "surface_cell": {"a": 6.28, "b": 8.73, "gamma": 69.6}}}, "ground_state": {"method": "r²SCAN", "program": "dft", "energy_above_hull_meV_per_atom": 0, "magnetic_order": "none"}, "notes_on_the_results": {"notes": ["Another cut of this face gives 1.43 J/m², as the mean of its two sides."]}, "run_times": {"this_property": ["The learned potential PET-OMat, first guess at the structure, which DFT may not use (5 atoms): 11 s on 4 vCPUs (AMD EPYC).", "The learned potential PET-OMat, screening and relaxations of candidate slabs, 3 runs (at most 112 atoms): from 36 s (1 face) to 2.5 min (12 faces) on 16 vCPUs (AMD EPYC), summing to 4.0 min.", "r²SCAN relaxation in a fixed cell, 5 runs (cell with vacuum, 4 steps): from 14 s (15 atoms, 81 k-points) to 95 s (40 atoms, 30 k-points) on 16 vCPUs (AMD EPYC), summing to 4.6 min.", "r²SCAN single point, 6 runs: from 21 s (10 atoms, 972 k-points) to 1.7 min (40 atoms, 63 k-points, cell with vacuum) on 16 vCPUs (AMD EPYC), summing to 4.8 min.", "r²SCAN single point, 4 runs: from 40 s (15 atoms, 169 k-points, cell with vacuum) to 74 s (5 atoms, 2,025 k-points) on 4 vCPUs (AMD EPYC), summing to 3.7 min.", "Together these used 3.8 vCPU-hours.", "These runs were for 5 cuts of its faces together."]}}